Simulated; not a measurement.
{"material": "amorphous Ta₄₇Bi₁₉Hf₁₈Ti₁₆ oxide", "nominal_atomic_percent": {"Bi": 6.05, "Hf": 5.73, "O": 68.15, "Ta": 14.97, "Ti": 5.1}, "how_its_cells_were_made": "The learned potential PET-MAD-S 1.6 cooled 6 melts of about 100 atoms (starting temperature 4200 to 4400 K) at 92 to 96 K/ps, with its pressure corrected to DFT's, to 45% of their starting temperature, and then to 300 K in a few ps. VASP, in r²SCAN+rVV10 without spin, then relaxed each glass's atoms and volume at 0 K. Springs kept the hot anions from pairing. So fast a quench leaves more disorder than a real glass has, and the composition may really crystallise or unmix.", "cell": "Number 3 of 6. One cell's values scatter about the glass's.", "atoms_in_the_cell": {"Bi": 6, "Hf": 6, "O": 66, "Ta": 14, "Ti": 5}, "structure": {"method": "A learned potential's quench, last relaxed in r²SCAN+rVV10 by our DFT code.", "cubic_cell_side_angstrom": 11.016, "positions_angstrom": {"Bi": [[1.39, 2.61, 0.99], [5.68, 1.17, 1.55], [9.82, 8.34, 4.28], [10.49, 2.94, 4.33], [3.6, 10.56, 6.68], [1.82, 10.97, 3.17]], "Hf": [[5.44, 4.41, 1.8], [9.65, 2.86, 7.94], [0.91, 8.52, 7.67], [7.31, 0.96, 8.56], [7.11, 3.43, 5.8], [3.81, 8.37, 9.51]], "O": [[0.43, 1.9, 7.21], [1.01, 6.56, 7.04], [4.01, 5.9, 6.25], [3.22, 10.39, 9.95], [6.86, 5.85, 1.59], [7.69, 10.32, 9.74], [9.48, 4.93, 8.09], [3.39, 0.86, 4.84], [7.42, 2.8, 7.71], [3.16, 7.02, 10.87], [6.92, 5.63, 7.2], [6.46, 0.15, 6.97], [3.43, 8.22, 3.46], [9.11, 6.81, 5.75], [10.32, 7.19, 8.55], [10.35, 9.23, 6.49], [7.76, 6.73, 9.99], [10.72, 0.85, 4.91], [3.63, 1.8, 0.59], [10.21, 2.53, 1.39], [1.53, 1.36, 9.97], [5.17, 2.98, 5.56], [6.17, 7.26, 5.29], [9.19, 3.29, 5.95], [1.23, 5.74, 10.16], [4.87, 5.89, 3.12], [9.68, 9.87, 2.49], [8.05, 0.86, 1.04], [7.12, 4.78, 4.22], [5.56, 1.19, 9.64], [6.34, 10.91, 3.23], [7.48, 1.67, 4.85], [5.42, 8.84, 10.63], [1.58, 10.19, 6.16], [2.9, 4.56, 4.12], [10.3, 10.3, 10.74], [9.18, 0.74, 7.49], [4.13, 4.64, 0.39], [2.15, 4.81, 8.0], [0.3, 3.59, 8.93], [5.5, 8.24, 8.24], [7.96, 8.56, 0.55], [0.58, 10.46, 8.5], [3.86, 10.66, 2.31], [8.25, 9.64, 4.92], [3.22, 3.26, 9.46], [8.79, 2.21, 9.76], [1.4, 8.48, 9.74], [1.47, 9.13, 1.05], [6.13, 8.23, 2.66], [8.95, 4.7, 0.4], [0.5, 4.35, 5.52], [4.38, 6.13, 8.83], [1.2, 0.53, 1.18], [10.36, 7.11, 0.73], [8.54, 7.03, 2.94], [6.85, 3.12, 1.16], [2.64, 3.23, 6.23], [5.23, 9.78, 5.13], [1.83, 6.74, 4.74], [4.76, 2.8, 2.9], [1.79, 6.34, 1.99], [1.86, 2.15, 3.2], [2.95, 8.52, 7.66], [7.9, 8.3, 7.9], [3.11, 1.33, 7.91]], "Ta": [[1.16, 10.48, 10.42], [10.81, 0.09, 6.66], [7.01, 8.56, 9.66], [6.95, 10.91, 5.11], [8.88, 10.2, 0.9], [8.5, 6.45, 0.75], [3.7, 1.32, 9.82], [1.21, 7.37, 0.5], [6.73, 6.55, 3.64], [3.62, 2.73, 4.55], [8.65, 6.66, 7.5], [2.11, 5.25, 5.96], [3.19, 5.22, 9.86], [4.88, 9.39, 3.31]], "Ti": [[1.9, 2.82, 7.97], [8.68, 2.75, 0.5], [0.27, 5.51, 8.52], [5.43, 6.72, 6.96], [2.96, 6.41, 3.39]]}}, "density": {"method": "The volume that VASP's r²SCAN+rVV10 gave after the learned potential's quench.", "known_error": "It was 4% from the measured density (root mean square) in 45 oxide glasses and dense films.", "g_per_cm3": 7.64}, "thermal_conductivity": {"method": "Calculated by the harmonic theory of Allen and Feldman, in r²SCAN+rVV10 without spin, by our plane-wave PAW DFT code. That relaxed the cell's atoms again at its volume, to 0.003 eV/Å, and found its force constants by perturbation theory, at 500 eV and Γ. They were interpolated to 4×4×4 wavevectors, with the long-ranged forces of the Born charges. A mode's diffusivity sums its couplings to the others by the heat flux, and we gave that sum's delta function a Gaussian's standard deviation of 1.1 meV, which is four spacings of the lower half of the modes. The modes have Bose–Einstein statistics, and the structure is frozen at every temperature. Anharmonicity, the long free paths of sound waves, any electrons' heat and a film's interfaces are left out.", "known_error": "It usually reads low, and it failed its check on films. For about 55 bulk oxide glasses at room temperature, it gave a median 0.8 of the measured value, and 0.65 to 1.1 for eight in ten. About a quarter of those were measured as diffusivities, which we multiplied by our own heat capacities. For 19 oxide and nitride films the median was 0.8 too, but that range was 0.5 to 1.6, and it predicted the changes between one laboratory's films no better than assuming none. In–Zn and In–Ga–Zn oxides read 0.45 to 0.75, and no oxide of Hf or Zr could be checked. Other temperatures are nearly unchecked, and the cold values can be much lower still, as Si₃N₄'s was at 100 K.", "at_300_k_w_per_m_k": 0.68, "along_x_y_and_z_at_300_k_w_per_m_k": [0.683, 0.749, 0.608], "by_temperature_w_per_m_k": {"100 K": 0.328, "150 K": 0.455, "200 K": 0.552, "250 K": 0.625, "300 K": 0.68, "400 K": 0.751, "500 K": 0.793, "600 K": 0.818}}, "dielectric_response": {"method": "Perturbation theory in r²SCAN+rVV10 by our DFT code, on a shifted 2×2×2 mesh, with the ions' part from the harmonic modes at Γ. One soft mode can dominate that part in a cell.", "known_error": "These weren't themselves checked against measurements. In 356 oxide cells both constants were a median 2% above those of a method in VASP, whose static constant erred by about 25% against measured oxides. That one was 1.6 to 1.8 times too high for five of nine films with much La or Zr, and only 0.4 to 0.6 of the four highest measured constants, those of Nb₂O₅, SrTa₂O₆, LaLuO₃ and a bismuth borate.", "electronic_dielectric_constant": 4.64, "static_dielectric_constant": 21.1, "mean_born_charges_e": {"Bi": 4.36, "Hf": 5.28, "O": -2.54, "Ta": 6.04, "Ti": 5.02}}, "run_times": ["r²SCAN+rVV10 relaxation, perturbation theory with a field and Allen–Feldman sums in our DFT code (97 atoms): 683 s on 16 vCPUs (AMD EPYC)."]}